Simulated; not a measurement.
{"formula": "FePt2", "space_group": "Cmcm", "property": "plasma frequency and Fermi velocity", "method": {"name": "r²SCAN", "program": "The DFT code and BoltzTraP2 26.3.1", "known_error": "In our tests on 28 metals, its plasma frequencies missed the measured ones by 13% in the median and were mostly too high, most of all in the magnets Fe and FeSn, at 1.7 and 2.6 times the measured."}, "notes": ["BoltzTraP2 interpolated the bands from 987 irreducible k-points. The sums over the Fermi surface are at 300 K, without spin–orbit coupling. The plasma frequency is Drude's, unscreened. All electrons are taken to have one mean free path λ, which isn't calculated. Correlations that make electrons heavier are left out.", "These are the figures of the magnetic order that is given, and can change much with that order.", "The remaining notes are on the crystal's structure and ground state.", "r²SCAN puts the magnetic metals Cr, Fe and Co too low in energy beside many of their compounds, so one that has been made can seem unstable, most of all where that element is among its competing phases.", "r²SCAN can give a metal moments that are too large, or that the real one lacks, and can choose the wrong order."], "caution": "The crystal's structure or ground state is in some doubt; see the notes after the results.", "structure": {"cell": {"a": 2.773, "b": 13.908, "c": 4.516}, "sites": [["Fe", "4c", 0, 0.1047, 0.25], ["Pt", "4c", 0, 0.442, 0.25], ["Pt", "4c", 0, 0.7645, 0.25]], "relaxed_in": "r²SCAN", "starting_structure": "a calculated one from the Alexandria database"}, "values": {"plasma_frequency_eV": 5.57, "rms_fermi_velocity_1e5_m_per_s": 5.72, "resistivity_times_mean_free_path_1e-16_ohm_m2": 10.8, "lowest_plasma_frequency_eV": 4.46, "highest_plasma_frequency_eV": 6.82, "resistivity_times_mean_free_path_along_best_axis_1e-16_ohm_m2": 6.6, "resistivity_times_mean_free_path_along_worst_axis_1e-16_ohm_m2": 18.4, "spin_polarisation_of_current_percent": 45}, "ground_state": {"method": "r²SCAN", "program": "dft", "energy_above_hull_meV_per_atom": 36, "magnetic_order": "ferromagnetic"}, "notes_on_the_results": {"notes": ["The plasma frequency is 6.82 eV along a, 5.17 along c and 4.46 along b, with a root mean square of 5.57.", "The resistivity times λ is 6.60 × 10⁻¹⁶ Ω m² along a, 13.8 along c and 18.4 along b, with a harmonic mean of 10.8.", "The mean plasma frequency is 4.75 eV for the majority spin and 2.91 eV for the minority spin, which add in squares. In these sums the two spins have 0.16 and 0.37 states per eV and atom, with root-mean-square velocities of 8.82 and 3.59 × 10⁵ m/s. With one relaxation time, the current's spin polarisation is 45%, in favour of the majority spin.", "The remaining notes are on the crystal's structure and ground state.", "Another structure of this formula, one from Alexandria in space group I4/mmm, lies 32 meV per atom below the crystal."]}, "run_times": {"this_property": ["r²SCAN single point with band energies, 6 runs (6 atoms, 1,080 k-points, spin-polarised): from 13 s (bands at 493 k-points) to 23 s (bands at 320 k-points) on 16 vCPUs (AMD EPYC), summing to 1.8 min.", "BoltzTraP2, band interpolation and Boltzmann transport, 3 runs (6 atoms): from 31 s (18 bands, 987 irreducible k-points) to 45 s (18 bands, 429 irreducible k-points) on 4 vCPUs (AMD EPYC), summing to 1.8 min.", "Together these used 36 vCPU-minutes."]}}